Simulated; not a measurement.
{"formula": "Rb6OSI2", "space_group": "Fm-3m", "property": "relaxed structure and formation energy", "method": {"name": "r²SCAN+rVV10", "program": "dft"}, "notes": ["A learned potential took the relaxation's first steps, and DFT finished it. No distortion of lower symmetry was looked for, except any that an order of spins or orbitals brings, so the crystal may be unstable against one.", "The values with spin–orbit coupling rest on a further run, with no atom moved. All the others leave it out.", "The hull is built from a list of measured and predicted phases of these elements, in the same method. Most of those were relaxed by a learned potential and then loosely by DFT, which in a few left the potential's cell as it was.", "Our list of phases has no other structure of this formula, so none was compared.", "The gap in r²SCAN+rVV10 is typically 20 to 30% too narrow, by our tests."], "structure": {"cell": {"a": 11.697}, "sites": [["Rb", "24e", 0.2329, 0, 0], ["O", "4a", 0, 0, 0], ["S", "4b", 0.5, 0.5, 0.5], ["I", "8c", 0.25, 0.25, 0.25]], "relaxed_in": "r²SCAN+rVV10", "before_relaxation": {"source": "a calculated one from the Alexandria database", "space_group": "Fm-3m", "cell": {"a": 11.968}, "sites": [["Rb", "24e", 0.2341, 0, 0], ["O", "4a", 0, 0, 0], ["S", "4b", 0.5, 0.5, 0.5], ["I", "8c", 0.25, 0.25, 0.25]]}}, "values": {"formation_energy_eV_per_atom": -1.354, "energy_above_hull_meV_per_atom": 61, "cohesive_energy_eV_per_atom": 2.74, "band_gap_eV": 1.22, "gap_is_direct": true, "least_direct_gap_eV": 1.22, "density_g_per_cm3": 3.38, "volume_Å3_per_atom": 40.01, "magnetic_order": "none", "formation_energy_with_spin_orbit_eV_per_atom": -1.349, "band_gap_with_spin_orbit_eV": 1.22, "least_direct_gap_with_spin_orbit_eV": 1.22, "dimensions_of_bonding": 3, "is_polar": false, "nearest_neighbours_Å": {"Rb–O": 2.72, "Rb–S": 3.12, "Rb–I": 4.14}, "neighbours": {"Rb": "1 O at 2.72 Å, 1 S at 3.12 Å (O–Rb–S 180°), 4 Rb at 3.85 Å and 4 I at 4.14 Å [RbOSI₄ octahedron, uneven bonds]", "O": "6 Rb at 2.72 Å", "S": "6 Rb at 3.12 Å", "I": "12 Rb at 4.14 Å"}, "lowest_mixture_of_other_formulas": [{"formula": "Rb4OI2", "space_group": "I4/mmm", "share_of_atoms": 0.7, "formation_energy_eV_per_atom": -1.497, "structure_is_from": "the Materials Project"}, {"formula": "Rb2S", "space_group": "Fm-3m", "share_of_atoms": 0.3, "formation_energy_eV_per_atom": -1.227, "structure_is_from": "the Materials Project"}], "energy_above_that_mixture_meV_per_atom": 61}, "notes_on_the_results": {"notes": ["The formation energy is relative to bcc Rb, O₂ molecules, orthorhombic S₈ and solid I₂.", "No moments survive from a start with parallel spins.", "The band gap is direct, at Γ."], "on_the_method": {"known_error": "On compounds with a large volume per atom in our tests, it missed measured formation enthalpies by 0.06 eV per atom and volumes by 1.7% on average. Its competing phases and elements may have used any of our builds. Put on one zero, their energies agreed within 0.13 meV per atom in nine of ten, but about one magnetic run in fifty ended in another state."}}, "run_times": {"relaxation_and_ground_state": ["The learned potential PET-MAD, first guess at the structure, which DFT may not use (10 atoms): 14 s on 4 vCPUs (Intel Xeon).", "r²SCAN+rVV10 single point, 2 runs (10 atoms): 7 s (16 k-points) and 14 s (3×3×3 k-mesh, spin-polarised) on 4 vCPUs (Intel Xeon).", "r²SCAN+rVV10 relaxation (10 atoms, 3×3×3 k-mesh, 5 steps): 15 s on 4 vCPUs (Intel Xeon).", "r²SCAN+rVV10 relaxation (10 atoms, 5×5×5 k-mesh, 2 steps): 8 s on 16 vCPUs (Intel Xeon).", "r²SCAN+rVV10 single point with band energies, 2 runs (10 atoms, 3×3×3 k-mesh): 7 s (bands at 2 k-points) and 12 s (bands at 22 k-points) on 4 vCPUs (Intel Xeon).", "r²SCAN+rVV10+SOC single point with band energies (10 atoms, 16 k-points, bands at 7 k-points): 4 s on 16 vCPUs (AMD EPYC).", "Together these used 7.8 vCPU-minutes."]}}